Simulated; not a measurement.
{"formula": "Ti3O3N2", "space_group": "Cmcm", "property": "point defect", "of": {"defect": "F on O's site", "site": ["O", "8f", 0, 0.0449, 0.118]}, "method": {"name": "HSE06 supercell at one k-point, with the atoms held where r²SCAN left them after a search in PBEsol, and corrected for its size", "program": "VASP 6.6.1, with our DFT code for the band gap and the permittivities, and pydefect 0.10.1 for the correction", "known_error": "Twenty donors' levels were 0.13 eV from measured ones on average, but the eight deeper than 0.1 eV were 0.3 off and the worst 1.2."}, "notes": ["Charges from +1 to −1 were calculated, in a supercell of 80 atoms whose images lie 9.7 Å apart. There, at one mean-value k-point, away from Γ, VASP relaxed nine defect structures with PBEsol, and then, with r²SCAN, the best at each charge that the defect held. A relaxation stops, often at its first step in the second functional, once it is predicted to gain under 4 meV more in the first or 8 meV in the second, and that gain is counted. One that runs out of steps may have up to 50 meV left. The size correction (after Kumagai and Oba) uses a static permittivity of 22 to 58 by axis. Of two sites it is on the one that is lowest at a charge of +1, by 0.37 eV in PBEsol. Its other charges were started only there, and on another site its levels may differ.", "Only the nearest neighbours are listed, so longer bonds may be left out.", "A shallow level's depth isn't the hybrid's own, since the model takes its mass and permittivity from the study in r²SCAN. In such a compound of Ti, HSE06's gap may be too wide as well as too narrow, and the levels' depths err with it.", "The remaining notes are on the crystal's structure and ground state.", "The gap in r²SCAN is typically 20 to 30% too narrow, by our tests."], "caution": "Some of these results are doubtful; see the notes after them.", "values": {"host_band_gap_eV": 2.73, "stable_charges": [1, 0], "further_charges_may_be_stable": true, "transition_levels": [{"charges": "+1/0", "above_valence_band_eV": 2.72, "below_conduction_band_eV": 0.01, "kind": "shallow donor"}]}, "structure": {"cell": {"a": 3.814, "b": 9.749, "c": 9.833}, "sites": [["Ti", "4c", 0, 0.1992, 0.25], ["Ti", "8f", 0, 0.1433, 0.5528], ["O", "4c", 0, 0.7511, 0.25], ["O", "8f", 0, 0.0449, 0.118], ["N", "8f", 0, 0.3071, 0.0772]], "relaxed_in": "r²SCAN", "starting_structure": "a calculated one from the Materials Project"}, "ground_state": {"method": "r²SCAN", "program": "our DFT code", "energy_above_hull_meV_per_atom": 14, "magnetic_order": "none"}, "notes_on_the_results": {"notes": ["VASP then ran HSE06 on two of the defect's structures and on the perfect cell, with the atoms held. Those are the states that were stable in r²SCAN or might become so, and the hybrid hasn't tested any other charge. The valence-band top is the perfect cell's highest level, moved by r²SCAN's step from its k-point to the true top, and the gap of 2.7 eV is HSE06's by our DFT code.", "As the Fermi level rises through the gap, the defect's charge goes from +1 to 0. (+1/0) is shallow: no deeper state of its electron was found, and a hydrogen-like model with a calculated band mass of 1 free-electron masses binds it by roughly 0.011 eV. No negative state was found to be stable in the gap.", "Counting from the valence-band top, the study from r²SCAN's energies, in the same gap, has (+1/0) shallow, about 0.011 eV from the conduction-band bottom by a hydrogen-like model.", "At a charge of +1, it has 3 Ti at 2.06 to 2.13 Å and 1 O at 2.44 Å, where O had 3 Ti at 1.93 to 1.99 Å and 1 O at 2.48 Å.", "In HSE06 some of the charge is in a band at a charge of 0, so that state is left out.", "At a charge of −1 the extra electrons spread widely from each of the search's usual starting structures that settled in PBEsol, whose conduction band lies too low. So four distorted starting structures were relaxed again at a k-point where that band lies 0.14 eV higher. None gave a settled structure with those electrons localised in the gap. A DX centre isn't ruled out.", "These further numbers aren't settled. A state at a charge of 0 isn't counted, since some of the charge is in a band. If it is counted, then by HSE06's own states, at +1 and 0, (+1/0) lies 0.02 eV inside the conduction band. The energy of so spread an electron depends on the cell. At its one k-point, the perfect crystal's lowest empty level lies 0.25 eV above the conduction-band bottom, and the electron gains up to 0.14 eV by exchange with itself.", "Another form of this crystal is 4 meV per atom lower, so this one may be unstable to a distortion that this supercell can't hold."]}, "run_times": {"this_property": ["Our DFT code, r²SCAN single point (16 atoms, 48 k-points): 15 s on 4 vCPUs (Intel Xeon).", "Our DFT code, HSE06 single point with band energies (16 atoms, 81 k-points, bands at 3 k-points): 98 s on 16 vCPUs (AMD EPYC).", "Our DFT code, r²SCAN single point with band energies (16 atoms, 108 k-points, bands at 4 k-points): 11 s on 4 vCPUs (AMD EPYC).", "Our DFT code, r²SCAN DFPT Γ-point phonons, permittivity and Born charges with their ground state (16 atoms, 80 k-points, further k-points of its own for the field's response): 36 s on 16 vCPUs (AMD EPYC).", "pydefect, finite-size charge corrections, 12 runs: 2 to 4 s each on 4 vCPUs, summing to 27 s.", "Its runs, timed or not, include those on the perfect crystal, and the semilocal search for the defect's structures."]}}